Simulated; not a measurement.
{"series": "Guests making the same hops into vacancies of amorphous Cu₅₀Zr₅₀, in which only the guest changes", "guest": "Hf", "host": "amorphous Cu₅₀Zr₅₀", "what": "One Hf atom on a site of Cu or Zr, hopping into a vacancy of that site's element beside it. A real glass needn't diffuse by vacancies, which can close up, above all when it's warm.", "method": "Plane-wave PAW DFT in our DFT code, in neutral cells at the host's own lattice, with a Gaussian smearing of 0.1 eV and no vibrational terms. r²SCAN relaxed the atoms to about 0.025 eV/Å, and ran climbing-image elastic bands to 0.06, at the one k-point (¼, ¼, ¼) and without the program's default test that a top has only one unstable direction. Its energies are single points with a search for lower electronic states, on a shifted 2×2×2 mesh, with a smooth cutoff centred on 510 eV, and are extrapolated to no smearing. PBEsol and RPBE have the same structures, scaled to the host's volume in that functional, with no relaxation or search of their own, so a very low barrier can come out negative. They start from r²SCAN's state, or for a foreign guest from V to Ni afresh, with a moment on it.", "search": "The learned potential PET-MAD-S 1.6 tried 96 random vacancies, each with up to three of its nearest like atoms. 54 stayed open at both ends of a hop with a barrier, and each took its easiest such hop. r²SCAN ran 12 of them for the host's own atom, and these are among those that it confirmed. So they aren't a fair sample of all its sites, and probably favour that atom over a guest. A guest starts from that atom's band. The potential also relaxed three bowed paths for it, and r²SCAN ran the lowest that went another way, if that was about as low. Other neighbours' hops, and the vacancy's way back round the guest, weren't tried.", "definitions": "The substitution energy is that of exchanging a host atom for the guest, with both elements as reservoirs. It and the binding count from any lower state to which the host relaxed once its atom was put back (host_settled_by_eV). A vacancy's formation energy is against its own element too. The binding is positive where the guest makes the vacancy cheaper to form. The barrier is the path's top over its start. The activation over the host's own atom is the guest's barrier, less that atom's on the same hop and less the binding. An element's reference is its crystal, relaxed in each functional: hexagonal close-packed Hf; face-centred cubic Cu; hexagonal close-packed Zr. A rate is (kT/h) exp(−barrier/kT), with that prefactor assumed, for a guest that is already at the start. It ignores the hop back, and so is no rate of diffusion. Neighbours lie within 0.45 Å of the sum of the two covalent radii. Charges and volumes are Bader's, and are null where the program warned of unstable basins at or beside the guest, and for Be, whose charges proved erratic. Moments are Hirshfeld's, and in a host that is otherwise no magnet a small one on the cell alone may be an artefact. atoms_near lists those within 3.6 Å of the guest, by their x, y and z from it in Å. band is at the one k-point, and gives each image's distance of the guest from its start in Å, and its energy in eV. Of the other bands, an unfinished one was usually stopped as too high, so its top is no saddle, and one to no well ends under 0.05 eV below its top. band's_warnings are the program's own codes. estimated_change_at_a_relaxed_volume_eV comes from the pressures and the bulk modulus, and isn't included in any value.", "lab_check": "This missed its check. In 14 cases in glasses of metals alone, changes between guests in the main method's mean activation over the host's own atom were set against those in measured activation energies of diffusion (Hahn et al., 1987; Dörner and Mehrer, 1991; Sharma et al., 1994; Faupel et al., 2003). They were off by a mean of 0.28 eV, or 99% of their measured size, and 3 of the 6 over 0.3 eV had the right sign. No barrier, binding, substitution energy or vacancy's energy was checked by itself.", "known_errors": "Sites differ, and one guest's barriers in one host scatter by a median 60% of their mean. A missed path leaves a barrier too high. Twice as many bowed paths from another seed moved 48 barriers by a mean of 0.000 eV (0.0% of their mean size). Going from the one k-point to the mesh moved 1309 barriers of voids and vacancies by a mean of 0.05 eV (5% of their mean size), and a 3×3×3 mesh then moved 16 voids' barriers by a mean of 0.02 eV (1% of their mean size). VASP's r²SCAN, on the same structures, differed from 23 barriers by a mean of 0.005 eV (0.5% of their mean size). The test of a top's order left 13 voids' barriers unchanged, 12 of them in metallic glasses. Three more, in trial cells of nitrides, gave no comparison, as the repeat found a lower start. No larger cell was tried.", "the_host": {"cells": "3 periodic cells with no surface, chosen from four or five for a low energy and no strong Bragg peak, though so small a cell can be partly ordered or demixed. Learned potentials quenched them from the melt (NEP89, under 1 GPa, at about 1 and 6 K/ps). The learned PET-MAD-S 1.6 annealed each briefly and kept whichever of 530 or more local disturbances, swaps of unlike atoms among them, lowered it, and r²SCAN relaxed it to about zero stress. Such a glass can still settle further, and a deposited film can be more porous, less pure or crystalline.", "atoms_in_a_cell": {"Cu": 50, "Zr": 50}, "in_r²SCAN_without_spin": {"density_g_cm3": 7.39, "one_cell's_rough_bulk_modulus_GPa": 120, "states_at_the_Fermi_level_per_eV_and_atom": 0.82}}, "over_the_hops": {"on_Cu_sites": {"substitution_energy_eV": {"count": 3, "mean": {"r²SCAN": 1.32, "PBEsol": 1.19, "RPBE": 1.16}, "r²SCAN's_range": [0.82, 1.72], "r²SCAN's_standard_error": 0.27, "methods'_agreement_beyond_0.05_eV": {"on_each_member's_sign": {"agree": 3, "disagree": 0}, "on_each_pair's_order": {"agree": 3, "disagree": 0}}}, "binding_to_the_vacancy_eV": null, "barrier_eV": null, "activation_over_the_host's_own_atom_eV": null}, "on_Zr_sites": {"substitution_energy_eV": {"count": 1, "mean": {"r²SCAN": 0.0, "PBEsol": 0.01, "RPBE": 0.02}, "methods'_agreement_beyond_0.05_eV": {"on_each_member's_sign": {"agree": 0, "disagree": 0, "too_close_to_tell": 1}}}, "binding_to_the_vacancy_eV": {"count": 1, "mean": {"r²SCAN": -0.09, "PBEsol": -0.09, "RPBE": -0.06}, "methods'_agreement_beyond_0.05_eV": {"on_each_member's_sign": {"agree": 1, "disagree": 0}}}, "barrier_eV": {"count": 1, "mean": {"r²SCAN": 0.42, "PBEsol": 0.37, "RPBE": 0.41}, "methods'_agreement_beyond_0.05_eV": {"on_each_member's_sign": {"agree": 1, "disagree": 0}}}, "activation_over_the_host's_own_atom_eV": {"count": 1, "mean": {"r²SCAN": 0.25, "PBEsol": 0.2, "RPBE": 0.19}, "methods'_agreement_beyond_0.05_eV": {"on_each_member's_sign": {"agree": 1, "disagree": 0}}}}}, "hops": [{"hop": 1, "cell": 1, "between_sites_of": "Cu", "no_barrier": "From both sites the guest relaxed to within 1 Å of one place, so it makes no hop between them.", "no_binding": "The guest's places with and without the vacancy are 1.8 Å apart, so the difference between two sites would count as binding.", "doubts": ["At the start, the guest lies over 1 Å from its place in the hop of the host's own atom."], "substitution_energy_eV": {"r²SCAN": 1.43, "PBEsol": 1.3, "RPBE": 1.27}, "barrier_of_the_host's_own_atom_eV": {"r²SCAN": 0.57, "PBEsol": 0.59, "RPBE": 0.5}, "vacancy's_formation_energy_with_no_guest_eV": {"r²SCAN": 0.63, "PBEsol": 0.57, "RPBE": 0.49}, "in_r²SCAN": {"with_no_vacancy": {"distance_from_the_site_Å": 0.1, "neighbours": {"Cu": {"count": 5, "shortest_Å": 2.55, "mean_Å": 2.79}, "Zr": {"count": 6, "shortest_Å": 2.87, "mean_Å": 2.94}}, "charge_e": null, "moment_μB": 0.0}, "at_the_start": {"neighbours": {"Cu": {"count": 7, "shortest_Å": 2.6, "mean_Å": 2.93}, "Zr": {"count": 7, "shortest_Å": 2.93, "mean_Å": 3.28}}, "charge_e": null, "moment_μB": 0.0, "atoms_near": "Cu -0.73 -2.28 -0.99; Cu 0.20 2.07 -1.62; Cu -2.70 -0.59 -0.66; Zr 2.53 -0.87 1.20; Cu 0.47 -0.88 -2.78; Zr -2.03 2.17 -0.12; Cu 1.67 -2.28 -0.94; Cu -1.42 0.61 -2.62; Zr -1.92 -1.60 1.75; Zr 2.61 0.51 -1.92; Zr 1.82 2.70 0.42; Cu -2.43 0.94 2.30; Zr 0.24 -0.44 3.54"}}}, {"hop": 2, "cell": 1, "between_sites_of": "Zr", "barrier_eV": {"r²SCAN": 0.42, "PBEsol": 0.37, "RPBE": 0.41}, "end_over_start_eV": {"r²SCAN": 0.0, "PBEsol": 0.04, "RPBE": 0.08}, "substitution_energy_eV": {"r²SCAN": 0.0, "PBEsol": 0.01, "RPBE": 0.02}, "binding_to_the_vacancy_eV": {"r²SCAN": -0.09, "PBEsol": -0.09, "RPBE": -0.06}, "activation_over_the_host's_own_atom_eV": {"r²SCAN": 0.25, "PBEsol": 0.2, "RPBE": 0.19}, "barrier_of_the_host's_own_atom_eV": {"r²SCAN": 0.26, "PBEsol": 0.25, "RPBE": 0.29}, "vacancy's_formation_energy_with_no_guest_eV": {"r²SCAN": 2.32, "PBEsol": 2.31, "RPBE": 2.01}, "log10_of_the_hop's_rate_per_s": {"100 °C": {"r²SCAN": 7.2, "PBEsol": 7.9, "RPBE": 7.3, "spread": 0.7}, "400 °C": {"r²SCAN": 10.0, "PBEsol": 10.4, "RPBE": 10.1, "spread": 0.4}}, "in_r²SCAN": {"with_no_vacancy": {"distance_from_the_site_Å": 0.0, "neighbours": {"Cu": {"count": 7, "shortest_Å": 2.71, "mean_Å": 2.87}, "Zr": {"count": 8, "shortest_Å": 3.08, "mean_Å": 3.28}}, "charge_e": 0.94, "volume_Å³": 17.7, "moment_μB": 0.0}, "at_the_start": {"neighbours": {"Cu": {"count": 7, "shortest_Å": 2.71, "mean_Å": 2.91}, "Zr": {"count": 6, "shortest_Å": 3.14, "mean_Å": 3.24}}, "charge_e": 1.02, "volume_Å³": 18.9, "moment_μB": 0.0}, "at_the_top": {"neighbours": {"Cu": {"count": 6, "shortest_Å": 2.66, "mean_Å": 2.92}, "Zr": {"count": 5, "shortest_Å": 3.02, "mean_Å": 3.4}}, "charge_e": 1.05, "volume_Å³": 20.3, "moment_μB": 0.0, "atoms_near": "Cu -0.47 -2.09 1.57; Cu 1.13 2.22 -1.06; Cu -0.98 2.56 0.25; Cu 0.40 -1.07 -2.53; Zr 1.67 -2.48 -0.43; Zr -2.17 0.68 1.99; Cu -1.77 0.18 -2.74; Zr 2.98 0.17 -1.40; Cu 0.01 2.07 2.64"}, "moving_most_across_the_top": "the guest", "at_the_end": {"neighbours": {"Cu": {"count": 8, "shortest_Å": 2.62, "mean_Å": 2.94}, "Zr": {"count": 7, "shortest_Å": 3.22, "mean_Å": 3.42}}, "charge_e": 1.25, "volume_Å³": 17.9, "moment_μB": 0.1, "cell's_moment_μB": 0.8}, "jump_Å": 2.42, "neighbours_left_behind": 7, "other_atoms_that_moved_over_1_Å": [], "band": [[0.0, 0.0], [0.3, 0.05], [0.8, 0.23], [1.4, 0.34], [1.9, 0.24], [2.2, 0.1], [2.4, 0.02]], "moved_with_spin": false, "rise_in_the_cell's_pressure_from_start_to_top_GPa": -0.02, "estimated_change_at_a_relaxed_volume_eV": {"barrier": 0.0}}}, {"hop": 3, "cell": 2, "between_sites_of": "Cu", "no_barrier": "Beside this guest, a host atom (Zr) moved into the vacancy, so the guest doesn't make this hop.", "no_binding": "The vacancy didn't stay open beside this guest.", "substitution_energy_eV": {"r²SCAN": 0.82, "PBEsol": 0.63, "RPBE": 0.63}, "barrier_of_the_host's_own_atom_eV": {"PBEsol": 1.83}, "vacancy's_formation_energy_with_no_guest_eV": {"PBEsol": 1.41, "RPBE": 1.33}, "in_r²SCAN": {"with_no_vacancy": {"distance_from_the_site_Å": 0.2, "neighbours": {"Cu": {"count": 3, "shortest_Å": 2.59, "mean_Å": 2.89}, "Zr": {"count": 9, "shortest_Å": 2.8, "mean_Å": 3.02}}, "charge_e": null, "moment_μB": 0.0, "cell's_moment_μB": 1.5}, "at_the_start": {"neighbours": {"Cu": {"count": 2, "shortest_Å": 2.65, "mean_Å": 3.06}, "Zr": {"count": 9, "shortest_Å": 2.78, "mean_Å": 2.95}}, "charge_e": -0.81, "volume_Å³": 24.4, "moment_μB": 0.0, "cell's_moment_μB": 0.8}}}, {"hop": 4, "cell": 3, "between_sites_of": "Cu", "no_barrier": "From both sites the guest relaxed to within 1 Å of one place, so it makes no hop between them.", "no_binding": "The guest's places with and without the vacancy are 1.5 Å apart, so the difference between two sites might count as binding.", "doubts": ["At the start, the guest lies over 1 Å from its place in the hop of the host's own atom."], "substitution_energy_eV": {"r²SCAN": 1.72, "PBEsol": 1.63, "RPBE": 1.59}, "barrier_of_the_host's_own_atom_eV": {"r²SCAN": 0.12, "PBEsol": 0.07, "RPBE": 0.08}, "in_r²SCAN": {"with_no_vacancy": {"distance_from_the_site_Å": 0.1, "neighbours": {"Cu": {"count": 4, "shortest_Å": 2.55, "mean_Å": 2.74}, "Zr": {"count": 7, "shortest_Å": 2.71, "mean_Å": 2.97}}, "charge_e": null, "moment_μB": 0.0, "cell's_moment_μB": 1.3}, "at_the_start": {"neighbours": {"Cu": {"count": 5, "shortest_Å": 2.69, "mean_Å": 3.02}, "Zr": {"count": 9, "shortest_Å": 2.92, "mean_Å": 3.25}}, "charge_e": null, "moment_μB": 0.0, "cell's_moment_μB": 0.2, "atoms_near": "Cu 1.16 2.36 0.55; Cu -1.26 2.38 0.79; Zr -2.85 0.37 -0.54; Zr 2.80 -0.33 -0.86; Cu 2.38 0.46 1.70; Zr -1.59 -2.46 0.46; Zr 1.48 -2.38 1.32; Zr -0.60 2.57 -1.90; Zr 0.78 -2.51 -1.94; Cu 1.19 0.03 -3.07; Zr -2.22 0.57 2.41; Cu -0.63 -1.63 2.85; Cu 2.22 1.94 -2.00"}}}], "run_times": ["r²SCAN relaxations and elastic bands in our DFT code, for a hop into a vacancy, 6 runs (99 atoms): 19 to 70 s each on one H100.", "searches for lower electronic states, and single points in r²SCAN, PBEsol and RPBE, in our DFT code, 6 runs (99 to 100 atoms): 63 to 304 s each on one H200.", "a search for paths on the learned potential PET-MAD-S 1.6, 4 runs (99 atoms): 51 to 880 s each on 4 vCPUs (AMD EPYC).", "searches for lower electronic states, and single points in r²SCAN, PBEsol and RPBE, in our DFT code, 9 runs (99 to 100 atoms): 48 to 207 s each on one H100.", "r²SCAN relaxations in our DFT code, of a guest on the host's site, 4 runs (100 atoms): 168 to 399 s each on 8 vCPUs (AMD EPYC 9755).", "r²SCAN relaxations and elastic bands in our DFT code, for a hop into a vacancy, 2 runs (99 atoms): 30 to 34 s each on one H200.", "r²SCAN relaxation of an element's crystal in our DFT code, 3 runs (1 to 2 atoms): 9 to 15 s each on 8 vCPUs (AMD EPYC).", "PBEsol relaxation of an element's crystal in our DFT code, 3 runs (1 to 2 atoms): 7 to 10 s each on 8 vCPUs (AMD EPYC).", "RPBE relaxation of an element's crystal in our DFT code, 3 runs (1 to 2 atoms): 8 to 11 s each on 8 vCPUs (AMD EPYC)."]}